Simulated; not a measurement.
{"formula": "La2Zn2O5", "space_group": "Pnma", "property": "surface energy and band edges", "of": {"face": "(0 0 1)", "termination": "2 O, with O at 0.51 Å beneath it as cut"}, "method": {"name": "r²SCAN on a slab, with HSE06 for the band edges that are marked so", "program": "dft", "known_error": "In our tests on ten faces, ionisation energies were on average 0.4 eV off in HSE06 and 0.8 in r²SCAN, and up to 1.1 and 1.7 too low (MgO), and seven faces' affinities 0.3 and 0.4 eV off on average, and up to 0.9 and 1.2; the surface energy is untested."}, "notes": ["The band edges are the crystal's own, and leave out the face's states in the gap.", "The cut breaks 13.6 La–O (2.38 to 3.13 Å) and 6.8 Zn–O (2.02 to 2.04 Å) bonds per nm², for the two new faces together.", "The slab is bare and stoichiometric. A learned potential (PET-OMat) chose its cut and starting positions, from which r²SCAN relaxed it, with its middle held. A reconstruction may have been missed.", "The remaining notes are on the crystal's structure and ground state.", "The gap of an oxide of Zn, Cd, In or tetravalent Sn in r²SCAN is often half the real one."], "caution": "Some of these results are doubtful; see the notes after them.", "structure": {"cell": {"a": 5.545, "b": 15.868, "c": 5.682}, "sites": [["La", "8d", 0.0288, 0.1133, 0.4882], ["Zn", "4a", 0, 0, 0], ["Zn", "4c", 0.0439, 0.25, 0.9487], ["O", "4c", 0.399, 0.25, 0.8775], ["O", "8d", 0.0353, 0.6415, 0.9189], ["O", "8d", 0.2143, 0.5174, 0.2878]], "relaxed_in": "r²SCAN", "starting_structure": "a calculated one from the Alexandria database", "slab": {"atoms": 108, "thickness_A": 17.0, "surface_cell": {"a": 5.54, "b": 15.87, "gamma": 90.0}}}, "values": {"surface_energy_J_per_m2": 0.95, "ionisation_energy_eV": 4.32, "electron_affinity_eV": 2.05, "ionisation_energy_hse06_eV": 5.11, "electron_affinity_hse06_eV": 1.7, "gap_at_face_eV": 2.0, "empty_surface_states_below_conduction_bottom_eV": 0.27, "tensile_surface_stress_averaged_over_directions_N_per_m": -0.4, "outer_atoms_move_out_from_slab_middle_A": {"O": -0.2}}, "ground_state": {"method": "r²SCAN", "program": "dft", "energy_above_hull_meV_per_atom": 52, "magnetic_order": "none"}, "notes_on_the_results": {"notes": ["The surface stress isn't converged with thickness: a thinner slab gives 0.2 N/m.", "Another cut of this face gives 0.97 J/m²."]}, "run_times": {"this_property": ["The learned potential PET-OMat, first guess at the structure, which DFT may not use (36 atoms): 12 s on 4 vCPUs (AMD EPYC).", "The learned potential PET-OMat, screening and relaxations of candidate slabs, 4 runs: from 2.1 min (at most 128 atoms, 1 face) to 9.4 min (at most 128 atoms, 12 faces) on 16 vCPUs, summing to 19 min.", "r²SCAN relaxation in a fixed cell, 5 runs (cell with vacuum): from 33 s (36 atoms, 9 k-points, 5 steps) to 4.0 min (72 atoms, 6 k-points, 7 steps) on 4 vCPUs, summing to 9.6 min.", "r²SCAN relaxation in a fixed cell, 5 runs (cell with vacuum): from 37 s (72 atoms, 9 k-points, 6 steps) to 2.6 min (108 atoms, 6 k-points, 9 steps) on 16 vCPUs, summing to 7.5 min.", "r²SCAN single point, 12 runs: from 21 s (36 atoms, 16 k-points, cell with vacuum) to 2.4 min (72 atoms, 8 k-points, cell with vacuum) on 4 vCPUs, summing to 12 min.", "r²SCAN single point, 9 runs (cell with vacuum): from 14 s (72 atoms, 3 k-points) to 99 s (144 atoms, 8 k-points) on 16 vCPUs, summing to 7.8 min.", "r²SCAN single point with band energies, 5 runs (cell with vacuum): from 2.1 min (72 atoms, 16 k-points, bands at 28 k-points) to 5.2 min (144 atoms, 8 k-points, bands at 18 k-points) on 16 vCPUs, summing to 19 min.", "r²SCAN single point with band energies (36 atoms, 18 k-points, bands at 1 k-point): 18 s on 4 vCPUs (AMD EPYC).", "HSE06 single point, 6 runs: from 19 s (36 atoms, 18 k-points) to 3.0 min (72 atoms, 6 k-points, cell with vacuum) on 16 vCPUs, summing to 11 min.", "Together these used 18 vCPU-hours.", "These runs were for 5 cuts of its faces together."]}}